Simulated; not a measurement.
{"formula": "CuFeS2", "space_group": "I-42d", "property": "the optical frequencies, with the atoms that move in each", "method": {"name": "lattice dynamics at Γ, starting from the crystal as relaxed in HSEsol", "program": "our DFT code", "run_in": "HSEsol", "as_run": ["Our DFT code calculated the vibrations at Γ by perturbation theory in HSEsol, for the relaxed crystal, in its magnetic order. The force constants come from a coarser k-mesh than usual, on which soft polar vibrations come out too soft."], "in_general": "The harmonic frequencies at the zone centre of the primitive cell are calculated in the ground state's own method and magnetic order, for a metal or an insulator. They leave out the longitudinal shift, anharmonicity and the rest of the zone, so they can't show that a crystal is stable. Against 15 or more crystals' measurements, r²SCAN's and HSE06's highest frequency was typically 2 or 3% off, more if soft. Our DFT code gives the force constants, or VASP the forces on displaced atoms, from which our own scripts take them. The scripts impose the crystal's symmetry and the acoustic sum rule, and find the modes."}, "notes": ["Our DFT code calculated the vibrations at Γ by perturbation theory in HSEsol, for the relaxed crystal, in its magnetic order. The force constants come from a coarser k-mesh than usual, on which soft polar vibrations come out too soft."], "structure": {"cell": {"a": 5.261, "c": 10.377}, "sites": [["Cu", "4a", 0, 0, 0], ["Fe", "4b", 0, 0, 0.5], ["S", "8d", 0.2559, 0.25, 0.125]], "relaxed_in": "HSEsol", "starting_structure": "a measured one from the Crystallography Open Database"}, "values": {"lowest_optical_vibration_at_Γ_in_cm⁻¹": 78, "highest_vibration_at_Γ_without_the_longitudinal_shift_in_cm⁻¹": 370}, "notes_on_the_results": {"notes": ["Optical vibrations at Γ in cm⁻¹, each with the element that has the largest share of its kinetic energy: 78 (×2, 73% Cu), 96 (45% Cu), 100 (69% Cu), 111 (×2, 52% Fe), 182 (×2, 48% Cu), 200 (52% Fe), 264 (75% S), 268 (×2, 77% S), 286 (100% S), 308 (100% S), 337 (×2, 59% S), 352 (69% S), 354 (100% S), 361 (×2, 69% S), 370 (72% S). In a polar crystal these are the transverse frequencies.", "Each element's frequency in cm⁻¹, if one of its atoms moved in every primitive cell, all in step, with the other atoms held, as a root mean square over sites and directions: Cu 139, Fe 230 and S 287. The root mean square of all the frequencies at Γ, with the three acoustic ones as zero, is 244 cm⁻¹."]}, "run_times": {"this_calculation": ["Our DFT code, HSEsol DFPT Γ-point phonons with their ground state (8 atoms, 32 k-points, spin-polarised): 11 min on 16 vCPUs (AMD EPYC)."]}}